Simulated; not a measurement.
{"formula": "Pb5MgTi2Nb2O15", "space_group": "Cm", "property": "Bader charges", "method": {"name": "r²SCAN, with Bader's analysis of the density", "program": "our DFT code", "known_error": "In our tests on over 100 crystals, our DFT code's and VASP's mean charges of an element differed by 0.01 e in the median, and by about 0.3 e at most, in perchlorates, where our DFT code's match a calculation with all the electrons."}, "notes": ["Sites are numbered by element in the order of the structure's list, and are given only where an element's atoms differ by 0.05 e or more.", "A Bader charge is not an oxidation state: in a salt it's usually smaller, and in an alloy it also counts how the atoms share the space.", "Our own script averages the atoms' charges, and gives any maximum of the density on a bond between two like atoms of a non-metal or metalloid to those atoms.", "The values leave out spin–orbit coupling.", "The remaining notes are on the crystal's structure and ground state.", "The gap in r²SCAN is typically 20 to 30% too narrow, by our tests."], "structure": {"cell": {"a": 10.106, "b": 5.614, "c": 11.961, "beta": 104.12}, "sites": [["Pb", "2a", 0, 0, 0], ["Pb", "2a", 0.1988, 0, 0.6139], ["Pb", "2a", 0.3906, 0, 0.2106], ["Pb", "2a", 0.602, 0, 0.8148], ["Pb", "2a", 0.7947, 0, 0.4061], ["Mg", "2a", 0.7191, 0, 0.1115], ["Ti", "2a", 0.5162, 0, 0.5152], ["Ti", "2a", 0.9167, 0, 0.7051], ["Nb", "2a", 0.1151, 0, 0.3092], ["Nb", "2a", 0.3293, 0, 0.9193], ["O", "2a", 0.1528, 0, 0.8129], ["O", "2a", 0.3488, 0, 0.4218], ["O", "2a", 0.5312, 0, 0.0003], ["O", "2a", 0.7486, 0, 0.6158], ["O", "2a", 0.9408, 0, 0.2185], ["O", "4b", 0.0983, 0.2542, 0.422], ["O", "4b", 0.1981, 0.2395, 0.2271], ["O", "4b", 0.2972, 0.2511, 0.0159], ["O", "4b", 0.4013, 0.255, 0.8141], ["O", "4b", 0.5002, 0.2527, 0.618]], "relaxed_in": "r²SCAN", "starting_structure": "a calculated one from the Materials Project"}, "values": {"mean_charges_e": {"Pb": 1.43, "Mg": 1.77, "Ti": 2.31, "Nb": 2.81, "O": -1.28}, "charges_of_unlike_sites_e": {"O1": -1.26, "O2": -1.22, "O3": -1.36, "O4": -1.2, "O5": -1.22, "O6": -1.28, "O7": -1.32, "O8": -1.29, "O9": -1.29, "O10": -1.26}, "mean_basin_volumes_Å3": {"Pb": 19.8, "Mg": 4.7, "Ti": 7.1, "Nb": 9.0, "O": 12.9}}, "ground_state": {"method": "r²SCAN", "program": "our DFT code", "energy_above_hull_meV_per_atom": 14, "magnetic_order": "none"}, "run_times": {"this_property": ["Our DFT code, r²SCAN single point with Bader charges (25 atoms, 144 k-points): 28 s on 16 vCPUs (Intel Xeon)."]}}